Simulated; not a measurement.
{"formula": "TiNiPt3", "space_group": "C2/m", "property": "plasma frequency and Fermi velocity", "method": {"name": "r²SCAN", "program": "The DFT code and BoltzTraP2 26.3.1", "known_error": "In our tests on 28 metals, its plasma frequencies missed the measured ones by 13% in the median and were mostly too high, most of all in the magnets Fe and FeSn, at 1.7 and 2.6 times the measured."}, "notes": ["BoltzTraP2 interpolated the bands from 1016 irreducible k-points. The sums over the Fermi surface are at 300 K, without spin–orbit coupling. The plasma frequency is Drude's, unscreened. All electrons are taken to have one mean free path λ, which isn't calculated. Correlations that make electrons heavier are left out.", "These are the figures of the magnetic order that is given, and can change much with that order.", "The remaining notes are on the crystal's structure and ground state.", "r²SCAN can give a metal moments that are too large, or that the real one lacks, and can choose the wrong order."], "structure": {"cell": {"a": 13.907, "b": 3.837, "c": 5.447, "beta": 99.78}, "sites": [["Ti", "4i", 0.1064, 0, 0.0555], ["Ni", "4i", 0.3013, 0, 0.6517], ["Pt", "4i", 0.1101, 0, 0.5453], ["Pt", "4i", 0.2967, 0, 0.155], ["Pt", "4i", 0.4954, 0, 0.7519]], "relaxed_in": "r²SCAN", "starting_structure": "a calculated one from the Alexandria database"}, "values": {"plasma_frequency_eV": 3.37, "rms_fermi_velocity_1e5_m_per_s": 2.83, "resistivity_times_mean_free_path_1e-16_ohm_m2": 14.7, "lowest_plasma_frequency_eV": 2.85, "highest_plasma_frequency_eV": 3.67, "resistivity_times_mean_free_path_along_best_axis_1e-16_ohm_m2": 12.4, "resistivity_times_mean_free_path_along_worst_axis_1e-16_ohm_m2": 20.6, "spin_polarisation_of_current_percent": 29}, "ground_state": {"method": "r²SCAN", "program": "dft", "energy_above_hull_meV_per_atom": 74, "magnetic_order": "ferromagnetic"}, "notes_on_the_results": {"notes": ["The plasma frequency is 3.67 eV along b, 3.54 at 2° from the normal to the bc plane and 2.85 at 2° from c, with a root mean square of 3.37.", "The resistivity times λ is 12.4 × 10⁻¹⁶ Ω m² along b, 13.2 normal to the bc plane and 20.6 along c, with a harmonic mean of 14.7.", "The mean plasma frequency is 2.71 eV for the majority spin and 2.01 eV for the minority spin, which add in squares. In these sums the two spins have 0.21 and 0.57 states per eV and atom, with root-mean-square velocities of 4.37 and 1.97 × 10⁵ m/s. With one relaxation time, the current's spin polarisation is 29%, in favour of the majority spin."]}, "run_times": {"this_property": ["r²SCAN single point with band energies, 6 runs (10 atoms, 960 k-points, spin-polarised): from 31 s (bands at 403 k-points) to 2.0 min (bands at 320 k-points) on 16 vCPUs, summing to 7.0 min.", "BoltzTraP2, band interpolation and Boltzmann transport, 3 runs (10 atoms, 14 bands): from 5 s (164 irreducible k-points) to 10 s (1,016 irreducible k-points) on 4 vCPUs (Intel Xeon), summing to 21 s.", "Together these used 1.9 vCPU-hours."]}}